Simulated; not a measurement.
{"material": "amorphous SiO₂/largely crystalline HfO₂ with an oxide layer of 50% Nd and 50% Sc, at 3.6×10¹⁴ cations/cm²", "family": "thinner and thicker dipole layers between amorphous silica and largely crystalline hafnia", "design": {"dopant": "Sc", "codopant": "Nd", "share": 50, "cations": 4}, "added_cations_1e14_per_cm2": {"Nd": 1.81, "Sc": 1.81}, "method": "Learned potentials made this structure. NEP89 quenched the two films, and PET-MAD relaxed them, and then, with every mass set to 25 u, melted the middle of the stack at 5000 K, held it at 3200 K for 4.5 ps, cooled it to 1400 K in 9 ps and then to 100 K, and relaxed it. r²SCAN in our DFT code at 500 eV (PAW, Γ point, dipole correction) then relaxed it for up to 12 steps, towards 0.12 eV/Å. Atoms tagged 0 stayed where the potentials put them, and those tagged 2 moved as one body. The undoped stacks' and crystalline oxides' values were calculated beforehand in our DFT code, with the same PAW files. A threshold shift is the vacuum step of a blank, which is the same stack with a layer of HfO₂, less this stack's. The learned potential is poor for open 4f shells, so it melted La in place of Nd, and only the DFT relaxation tells the two apart. There Nd is trivalent, with its 4f electrons held in the core, so their levels are left out of the gap. The blank's layer has as many cations as this one. What HSE06 adds to the blank is taken from a blank with eight. No cell was tested for whether bonds still join the silica to the hafnia.", "check_against_measurements": "At this dose the method failed its check. With La, Al and Y, mean shifts from the blank were 0.165 V off, where predicting no shift gives 0.166, though the three came out in the measured order. From the stack with no layer, which wasn't the check's zero, they were 0.05 V off. The measured values were interpolated or scaled from other doses, and the other elements and quantities are unchecked at this one. No measured shift was compared for Nd. Measured with Sc alone, in other stacks: −0.05 V for a whole film of its oxide, with fixed charge taken out (Adachi et al., ECS Transactions 11(4), 157, 2007).", "limits": "There is no silicon channel, gate metal or fixed charge, and the layer was put at the interface by hand. The potentials have no explicit long-range electrostatics. PET-MAD's energies favour large dipoles more than r²SCAN's do, so it probably exaggerates differences between layers. The slab's free faces can set its gap. The melt's height is fixed by an assumed volume for each oxide, which the added thickness mostly repeats.", "note": "This is one small glass. Its step scatters from glass to glass by 0.6 to 1.2 V, depending on the layer, so only the mean of many is a prediction. A state's shares are as our DFT code divides it among the atoms, and another division would give other shares.", "caution": "Some of these results are doubtful; see the notes after them.", "zero_of_the_shifts": "The blank only adds HfO₂ to HfO₂, which should shift nothing, yet its vacuum step lies 0.21 ± 0.05 V from that of the stack with no layer, for an unknown cause. So the zero of these shifts is unsure by about that much, and those from the blank were mostly more negative than the measured ones.", "threshold_shift_of_all_cells_V": {"mean": -0.239, "standard_error": 0.07, "cells": 127, "mean_from_the_stack_with_no_layer": -0.028}, "r2SCAN": {"vacuum_step_hafnia_less_silica_eV": -1.254, "slab_gap_eV": 4.39, "highest_filled_state_shares": {"O": 0.93, "Si": 0.0, "Hf": 0.05, "Nd": 0.01, "Sc": 0.0}, "lowest_empty_state_shares": {"O": 0.35, "Si": 0.01, "Hf": 0.21, "Nd": 0.01, "Sc": 0.42}, "threshold_shift_V": -0.598, "largest_force_left_eV_per_angstrom": 0.057, "dopants": {"Nd": {"effective_coordination_number": 5.9, "oxygen_bond_angstrom": 2.4, "share_of_its_oxygens_on_Si": 0.5, "share_of_its_oxygens_on_Hf": 0.58}, "Sc": {"effective_coordination_number": 4.57, "oxygen_bond_angstrom": 2.044, "share_of_its_oxygens_on_Si": 0.44, "share_of_its_oxygens_on_Hf": 0.56}}, "Si_O_Si_bridges": 44, "oxygens_on_one_Si": 8, "O_O_bonds": 0}, "structure_from_the_learned_potentials": {"cell_angstrom": [10.5, 10.5, 28.0], "elements": "O O O O Si O Si O O O O O Si O O Si Si Si O Si Si O O O Si O Si O O Si O O O Si O O O O O Si Si O O Si O O O O O Si Si O O O O O O Si Si O Si O O O Si Si O O Si O O Si O O Hf Hf O O O O O O O O O Hf Hf O Hf O Hf Hf Hf Hf O O Hf O Hf O O O O O O O O Hf Hf O Hf Hf Hf O O O Hf O O O O O O Hf O Hf O O O O O O Hf Hf O O O Hf O O O O Hf Hf O O O Nd Nd Sc Sc O O O", "tags": "1011000011011110101110010000111011011111000100010111010000001110010100101121121211222112121112222122121112122222112222212112111112122121111222121111111111", "positions_angstrom": [[4.415, 8.492, 10.187], [8.443, 6.073, 7.911], [6.323, 1.31, 11.722], [4.539, 10.046, 12.649], [9.724, 2.888, 8.392], [2.887, 0.908, 8.097], [4.263, 3.494, 7.064], [10.034, 6.24, 5.901], [0.624, 9.256, 10.238], [5.11, 0.048, 17.048], [4.219, 4.968, 6.398], [9.598, 6.14, 10.786], [3.317, 1.81, 9.405], [7.564, 4.827, 9.951], [0.901, 7.164, 12.448], [7.697, 0.242, 5.922], [1.844, 2.328, 12.045], [8.454, 5.959, 6.278], [8.742, 0.542, 11.565], [2.486, 7.302, 12.098], [6.38, 5.322, 10.924], [3.634, 6.554, 8.259], [2.22, 6.694, 6.095], [2.69, 3.346, 17.948], [1.938, 1.7, 7.01], [7.77, 4.581, 5.687], [6.352, 8.117, 6.182], [4.83, 7.526, 6.037], [5.808, 3.993, 11.656], [7.181, 10.485, 11.383], [8.179, 2.997, 12.22], [3.028, 2.708, 6.308], [8.881, 8.728, 9.028], [8.93, 5.484, 9.392], [8.655, 2.882, 7.205], [9.179, 2.111, 9.713], [8.986, 7.574, 12.949], [5.24, 5.979, 10.047], [2.252, 2.423, 10.468], [9.222, 2.12, 11.327], [7.491, 9.409, 8.565], [9.236, 10.458, 5.478], [0.541, 7.594, 7.996], [9.972, 6.368, 12.378], [6.641, 9.567, 5.45], [3.904, 3.24, 8.657], [10.012, 4.357, 9.027], [6.804, 10.038, 9.886], [6.643, 8.289, 7.764], [4.007, 6.95, 9.765], [6.551, 2.764, 12.424], [2.554, 8.95, 11.849], [7.672, 0.173, 7.556], [7.401, 1.818, 17.9], [0.144, 10.117, 7.763], [0.609, 8.67, 5.595], [5.844, 3.1, 6.894], [0.024, 8.908, 8.844], [0.727, 7.261, 6.395], [7.322, 1.73, 5.37], [7.326, 7.683, 12.913], [2.017, 0.847, 12.698], [2.739, 6.552, 10.693], [1.306, 0.767, 5.838], [0.179, 10.134, 6.133], [3.905, 9.707, 11.182], [0.671, 2.4, 7.811], [1.385, 5.353, 16.98], [3.73, 6.478, 6.662], [7.495, 7.1, 5.636], [3.966, 0.586, 10.311], [7.357, 3.101, 6.276], [7.349, 5.362, 18.272], [1.45, 8.846, 17.155], [7.446, 7.065, 22.202], [0.734, 3.634, 18.312], [7.375, 8.787, 18.163], [8.593, 1.815, 22.63], [7.105, 9.168, 12.29], [8.92, 3.566, 20.817], [3.877, 5.183, 15.334], [10.3, 8.748, 19.035], [3.343, 5.311, 22.628], [0.946, 3.562, 20.624], [0.907, 8.814, 22.583], [0.723, 10.465, 18.485], [3.179, 10.334, 14.107], [8.595, 8.813, 22.63], [6.361, 3.646, 18.451], [6.194, 3.567, 20.618], [3.58, 8.844, 17.408], [3.923, 1.744, 17.313], [0.751, 7.042, 18.209], [7.446, 3.565, 22.204], [3.349, 8.818, 22.626], [6.153, 8.816, 22.571], [4.785, 8.817, 21.097], [2.676, 3.34, 12.973], [10.037, 8.815, 21.108], [3.348, 1.815, 22.626], [6.548, 7.47, 14.274], [3.665, 3.565, 20.809], [9.236, 10.157, 14.442], [10.486, 3.261, 16.47], [4.915, 8.835, 19.004], [3.669, 7.066, 20.817], [8.311, 4.234, 15.654], [4.785, 1.817, 21.097], [7.449, 0.064, 22.203], [0.904, 1.816, 22.585], [10.036, 1.816, 21.109], [2.198, 3.564, 22.207], [6.441, 0.011, 18.508], [0.172, 2.38, 11.976], [8.918, 7.068, 20.812], [6.148, 5.316, 22.574], [2.198, 7.065, 22.208], [6.195, 7.064, 20.616], [0.948, 7.068, 20.623], [2.782, 7.036, 18.199], [3.668, 0.068, 20.81], [3.816, 8.86, 15.394], [2.681, 0.286, 18.036], [2.203, 0.064, 22.209], [1.362, 9.444, 14.465], [10.318, 9.134, 15.709], [10.316, 5.328, 18.972], [5.054, 1.828, 19.016], [5.073, 3.458, 16.902], [0.901, 5.319, 22.575], [4.986, 7.059, 16.95], [8.591, 5.318, 22.627], [4.782, 5.314, 21.099], [3.528, 5.248, 17.322], [6.152, 1.818, 22.57], [10.008, 0.193, 16.913], [4.863, 5.212, 18.951], [9.974, 5.133, 15.591], [3.541, 6.93, 13.21], [8.921, 0.065, 20.817], [0.947, 0.064, 20.628], [6.196, 0.064, 20.617], [6.356, 7.081, 18.471], [10.032, 5.318, 21.103], [10.483, 1.84, 18.962], [5.958, 2.781, 13.908], [10.064, 5.27, 13.561], [8.624, 1.951, 15.866], [0.133, 9.725, 12.418], [4.704, 7.072, 14.813], [4.09, 3.392, 14.377], [6.924, 6.458, 11.925], [9.995, 7.119, 16.347], [3.506, 1.54, 15.229]]}, "structure_after_r2SCAN": {"cell_angstrom": [10.5, 10.5, 28.0], "elements": "O O O O Si O Si O O O O O Si O O Si Si Si O Si Si O O O Si O Si O O Si O O O Si O O O O O Si Si O O Si O O O O O Si Si O O O O O O Si Si O Si O O O Si Si O O Si O O Si O O Hf Hf O O O O O O O O O Hf Hf O Hf O Hf Hf Hf Hf O O Hf O Hf O O O O O O O O Hf Hf O Hf Hf Hf O O O Hf O O O O O O Hf O Hf O O O O O O Hf Hf O O O Hf O O O O Hf Hf O O O Nd Nd Sc Sc O O O", "tags": "1011000011011110101110010000111011011111000100010111010000001110010100101121121211222112121112222122121112122222112222212112111112122121111222121111111111", "positions_angstrom": [[4.434, 8.472, 10.11], [8.443, 6.073, 7.911], [6.384, 1.301, 11.649], [4.647, 9.994, 12.544], [9.724, 2.888, 8.392], [2.887, 0.908, 8.097], [4.263, 3.494, 7.064], [10.034, 6.24, 5.901], [0.691, 9.241, 10.204], [5.101, -0.206, 16.819], [4.219, 4.968, 6.398], [9.604, 6.225, 10.702], [3.332, 1.81, 9.39], [7.572, 4.819, 9.95], [0.912, 7.205, 12.393], [7.697, 0.242, 5.922], [1.875, 2.269, 12.021], [8.454, 5.959, 6.278], [8.791, 0.488, 11.526], [2.49, 7.296, 12.024], [6.397, 5.307, 10.937], [3.634, 6.554, 8.259], [2.22, 6.694, 6.095], [2.71, 3.106, 17.724], [1.938, 1.7, 7.01], [7.77, 4.581, 5.687], [6.352, 8.117, 6.182], [4.83, 7.526, 6.037], [5.865, 3.983, 11.712], [7.22, 10.454, 11.364], [8.244, 2.96, 12.191], [3.028, 2.708, 6.308], [8.885, 8.742, 9.042], [8.93, 5.488, 9.374], [8.655, 2.882, 7.205], [9.201, 2.082, 9.694], [9.048, 7.553, 12.943], [5.215, 5.934, 10.093], [2.256, 2.404, 10.443], [9.261, 2.067, 11.301], [7.491, 9.409, 8.565], [9.236, 10.458, 5.478], [0.541, 7.594, 7.996], [10.01, 6.37, 12.287], [6.641, 9.567, 5.45], [3.904, 3.24, 8.657], [10.012, 4.357, 9.027], [6.788, 10.006, 9.884], [6.643, 8.289, 7.764], [4.013, 6.924, 9.751], [6.629, 2.721, 12.402], [2.618, 8.951, 11.829], [7.672, 0.173, 7.556], [7.402, 1.572, 17.59], [0.144, 10.117, 7.763], [0.609, 8.67, 5.595], [5.844, 3.1, 6.894], [0.024, 8.908, 8.844], [0.727, 7.261, 6.395], [7.322, 1.73, 5.37], [7.391, 7.67, 12.896], [2.047, 0.767, 12.61], [2.687, 6.573, 10.605], [1.306, 0.767, 5.838], [0.179, 10.134, 6.133], [3.965, 9.688, 11.1], [0.671, 2.4, 7.811], [1.405, 5.102, 16.731], [3.73, 6.478, 6.662], [7.495, 7.1, 5.636], [4.009, 0.59, 10.273], [7.357, 3.101, 6.276], [7.344, 5.111, 17.994], [1.433, 8.607, 16.907], [7.482, 6.797, 21.936], [0.759, 3.366, 18.063], [7.382, 8.537, 17.892], [8.63, 1.548, 22.364], [7.167, 9.141, 12.269], [8.956, 3.299, 20.551], [3.92, 5.043, 15.135], [10.303, 8.479, 18.779], [3.38, 5.044, 22.361], [0.982, 3.295, 20.358], [0.943, 8.547, 22.316], [0.725, 10.205, 18.249], [3.209, 10.153, 13.945], [8.631, 8.546, 22.364], [6.369, 3.396, 18.165], [6.23, 3.3, 20.351], [3.575, 8.615, 17.192], [3.923, 1.497, 17.098], [0.744, 6.791, 17.951], [7.482, 3.297, 21.937], [3.386, 8.551, 22.36], [6.189, 8.549, 22.305], [4.822, 8.55, 20.831], [2.712, 3.252, 12.958], [10.073, 8.548, 20.842], [3.385, 1.548, 22.36], [6.628, 7.458, 14.265], [3.701, 3.297, 20.543], [9.274, 10.121, 14.285], [10.555, 2.974, 16.207], [4.94, 8.584, 18.756], [3.706, 6.798, 20.551], [8.38, 4.003, 15.41], [4.821, 1.549, 20.83], [7.485, -0.204, 21.937], [0.941, 1.549, 22.319], [10.073, 1.548, 20.843], [2.235, 3.296, 21.941], [6.463, -0.234, 18.237], [0.204, 2.293, 11.968], [8.954, 6.801, 20.546], [6.185, 5.048, 22.308], [2.235, 6.797, 21.942], [6.232, 6.796, 20.349], [0.984, 6.8, 20.357], [2.77, 6.805, 17.968], [3.705, -0.2, 20.544], [3.803, 8.657, 15.2], [2.673, 0.048, 17.79], [2.24, -0.203, 21.942], [1.356, 9.313, 14.309], [10.302, 8.912, 15.488], [10.33, 5.059, 18.703], [5.097, 1.582, 18.756], [5.048, 3.219, 16.618], [0.937, 5.052, 22.309], [4.973, 6.851, 16.74], [8.627, 5.05, 22.36], [4.819, 5.047, 20.833], [3.526, 5.037, 17.096], [6.189, 1.55, 22.304], [9.962, -0.079, 16.731], [4.881, 4.956, 18.691], [10.036, 4.882, 15.361], [3.589, 6.858, 13.059], [8.958, -0.203, 20.551], [0.984, -0.204, 20.362], [6.233, -0.203, 20.351], [6.375, 6.839, 18.217], [10.069, 5.051, 20.836], [10.502, 1.584, 18.706], [6.07, 2.626, 13.888], [10.117, 5.166, 13.342], [8.717, 1.672, 15.636], [0.203, 9.745, 12.329], [4.765, 6.915, 14.651], [4.194, 3.213, 14.328], [6.961, 6.455, 11.91], [10.014, 6.873, 16.106], [3.535, 1.332, 15.05]]}, "notes_on_the_results": {"known_limit": "Where our DFT code holds a lanthanide's 4f shell in the core, it uses pslibrary's PAW files with an added f projector. That projector was set by agreement with VASP, so a repeat in VASP isn't wholly independent. "}, "run_times": ["melt and quench of 2 cells with the learned potential PET-MAD, 64 runs (154 atoms): 2,997 to 4,966 s each on 4 vCPUs (AMD EPYC, Intel Xeon).", "r²SCAN relaxation in our DFT code, 128 runs (154 atoms): 98 to 805 s each on 16 vCPUs (AMD EPYC, Intel Xeon).", "HSE06 single point in our DFT code, 4 runs (154 atoms): 372 to 585 s each on 16 vCPUs (AMD EPYC)."]}